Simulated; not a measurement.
{"formula": "Pt3AuZn2", "space_group": "P4/mmm", "property": "Mössbauer parameters", "of": {"nucleus": "197Au"}, "method": {"name": "r²SCAN", "program": "dft", "known_error": "Those of linear gold(I) were 11 to 38% too small, and those of square-planar gold(III) up to 1.9 mm/s off, most of all where the measured one is near zero."}, "notes": ["Spin–orbit coupling is left out, which can move the gradients at and beside Pt and Au. In our tests it moved some heavy elements' by next to nothing, and Bi's in Bi₂Se₃ by over half."], "values": {"sites": {"Au": {"isomer_shift_mm_per_s": null, "quadrupole_splitting_mm_per_s": -0.23, "Vzz_1e21_V_per_m2": -2.19, "asymmetry": 0, "Vzz_axis": "along c"}}}, "structure": {"cell": {"a": 2.861, "c": 10.914}, "sites": [["Pt", "1a", 0, 0, 0], ["Pt", "2g", 0, 0, 0.312], ["Au", "1d", 0.5, 0.5, 0.5], ["Zn", "2h", 0.5, 0.5, 0.1592]], "relaxed_in": "r²SCAN", "starting_structure": "a calculated one from the Alexandria database"}, "ground_state": {"method": "r²SCAN", "program": "dft", "energy_above_hull_meV_per_atom": 21, "magnetic_order": "none"}, "notes_on_the_results": {"notes": ["The parameters are for atoms at rest. Velocities are for the γ ray of 77.3 keV. The splitting has the sign of eQVzz, for the ground level's tabulated quadrupole moment Q of +547 mb (Stone, IAEA, INDC(NDS)-0833, 2021).", "At Au the isomer shift comes out as −0.68 mm/s.", "At Au, a coarser mesh of k-points changes the quadrupole splitting by 0.02 mm/s.", "By Löwdin's projections in the DFT code, Au's d orbitals hold 9.73 electrons, and dxy + dx²−y² − (dxz + dyz)/2 − dz² is +0.02, with z along the axis of Vzz. These counts move charge from anions to cations, so they compare only between sites with like neighbours, and to about 0.03 electron. A positive imbalance makes Vzz more positive, but uneven p orbitals, which aren't counted, often outweigh it.", "The isomer shift is against a source in Pt, from the density at the nucleus by a straight line that is fitted to the measured shifts of 12 sites. It misses those by nearly a fifth of their range, so the shift isn't given as a value."]}, "run_times": {"this_property": ["r²SCAN single point with electric field gradients (6 atoms, 4,410 k-points): 37 s on 4 vCPUs (Intel Xeon).", "r²SCAN single point with electric field gradients on a coarser k-mesh as a check (6 atoms, 1,936 k-points): 23 s on 4 vCPUs (Intel Xeon).", "r²SCAN single point (6 atoms, 972 k-points): 16 s on 4 vCPUs (AMD EPYC).", "Together these used 5.1 vCPU-minutes."]}}